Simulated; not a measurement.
{"formula": "SrPdO3", "space_group": "P6_3mc", "property": "spin–orbit splittings at the band edges", "method": {"name": "r²SCAN with spin–orbit coupling", "program": "dft", "known_error": "In our tests on 11 semiconductors with no atom heavier than tellurium, r²SCAN's split-off energies were typically 5% under the measured ones (in Carrier and Wei, arXiv:cond-mat/0403409), while its gaps are usually too narrow, and its spin splittings have had only one test against measurement (Sakano et al., arXiv:1205.3005)."}, "notes": ["The bands, and so the gap, were made self-consistent with spin–orbit coupling, with no atom moved.", "Coordinates of k are in the reciprocal axes of the conventional cell.", "The remaining notes are on the crystal's structure and ground state.", "In our tests on compounds of Rh, Ir, Pd, Pt or Au with oxygen or a halogen, the gap in r²SCAN was typically 30 to 50% narrower than HSE06's, which may itself be too wide."], "structure": {"cell": {"a": 5.5, "c": 5.32}, "sites": [["Sr", "2b", "1/3", "2/3", 0], ["Pd", "2a", 0, 0, 0.123], ["O", "6c", 0.1576, 0.8424, 0.3698]], "relaxed_in": "r²SCAN", "starting_structure": "a calculated one from the Open Quantum Materials Database"}, "values": {"r²SCAN_gap_without_the_coupling_eV": 1.88, "r²SCAN_gap_with_the_coupling_eV": 1.87, "valence_top_at": "M", "conduction_bottom_at": "near k = (0.5, 0, 0.42)", "valence_spin_splitting_meV": 0, "valence_spin_splitting_coefficient_α_eV_Å": "under 0.05", "conduction_spin_splitting_meV": 0}, "ground_state": {"method": "r²SCAN", "program": "dft", "energy_above_hull_meV_per_atom": 33, "magnetic_order": "none"}, "notes_on_the_results": {"notes": ["Without the coupling, neither edge is a threefold level that lies clear of the other bands, so no split-off energy is given.", "Spins at the valence edge: the band's two branches lie within 1 meV of each other. Near M they have no splitting that is linear in k, or one with a coefficient under 0.05 eV Å.", "Spins at the conduction edge: the band's two branches lie within 1 meV of each other. The edge lies 0.098 Å⁻¹ from L, where time reversal makes them meet, and 34 meV lower than the band there. That is more than the splitting, so the edge has been moved by something else, and no linear coefficient describes it.", "The remaining notes are on the crystal's structure and ground state.", "Another structure of this formula, one from OQMD in space group C222_1, lies 24 meV per atom below the crystal."]}, "run_times": {"this_property": ["r²SCAN+SOC single point with band energies (10 atoms, 5×5×5 k-mesh, with a search for the band edges over many further k-points): 13 s on 16 vCPUs (AMD EPYC)."]}}